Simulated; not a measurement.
{"formula": "C12H14Cl2N2Pd", "space_group": "P-1", "property": "effective masses", "method": {"name": "r²SCAN+rVV10 without spin–orbit coupling or phonons, as the bare bands' conductivity masses, averaged over each edge's carriers at 300 K", "program": "The DFT code and BoltzTraP2 26.3.1"}, "notes": ["A carrier's mass is the harmonic mean over directions.", "The distance to the next band is the least at one k-point, among the states within 0.1 eV of the edge.", "A density-of-states mass gives the effective density of states at 300 K, and can lie under the conductivity mass where a band isn't parabolic.", "Values are capped at 50 mₑ. A heavier mass is only rough, and the interpolation's noise can make it far too light.", "Coordinates of k are in the reciprocal axes of the conventional cell.", "The remaining notes are on the crystal's structure and ground state.", "In a crystal of molecules, the gap in r²SCAN+rVV10 was typically 35 to 45% narrower than by G₀W₀ in our tests."], "values": {"electron_mass_mₑ": 28, "electron_masses_by_direction_mₑ": {"at 6° from [01−1]": 12, "at 26° from [1−1−1]": 50, "at 18° from [110]": "over 50"}, "electron_density_of_states_mass_mₑ": 18, "effective_density_of_conduction_states_at_300_K_per_cm3": 1.9e+21, "conduction_bottom_at": "zone-boundary point k = (0.5, 0, 0)", "distance_to_the_next_conduction_band_eV": 0.26, "hole_mass_mₑ": "over 50", "hole_masses_by_direction_mₑ": {"at 10° from [101]": 46, "at 24° from [11−1]": "over 50", "at 23° from [1−10]": "over 50"}, "hole_density_of_states_mass_mₑ": 23, "effective_density_of_valence_states_at_300_K_per_cm3": 2.7e+21, "valence_top_at": "zone-boundary point k = (0, 0.5, 0.5)", "distance_to_the_next_valence_band_eV": 0.23}, "structure": {"cell": {"a": 5.662, "b": 7.127, "c": 8.368, "alpha": 69.81, "beta": 80.12, "gamma": 85.42}, "sites": [["N", "2i", 0.2612, 0.8763, 0.8692], ["H", "2i", 0.071, 0.9434, 0.6669], ["H", "2i", 0.1876, 0.6648, 0.4837], ["H", "2i", 0.2129, 0.3703, 0.0889], ["H", "2i", 0.2689, 0.3899, 0.3722], ["H", "2i", 0.2968, 0.9062, 0.3709], ["H", "2i", 0.4714, 0.7968, 0.0634], ["H", "2i", 0.4952, 0.6976, 0.3943], ["Pd", "1a", 0, 0, 0], ["C", "2i", 0.2315, 0.8694, 0.716], ["C", "2i", 0.3415, 0.7594, 0.4594], ["C", "2i", 0.3686, 0.3024, 0.1482], ["C", "2i", 0.3937, 0.7726, 0.6241], ["C", "2i", 0.4013, 0.3131, 0.3054], ["C", "2i", 0.4574, 0.7914, 0.9376], ["Cl", "2i", 0.0722, 0.3122, 0.7935]], "relaxed_in": "r²SCAN+rVV10", "starting_structure": "a measured one from the Crystallography Open Database"}, "ground_state": {"method": "r²SCAN+rVV10", "program": "dft", "energy_above_hull_meV_per_atom": 187, "magnetic_order": "none"}, "notes_on_the_results": {"notes": ["Electrons, whose edge lies at the zone-boundary point k = (0.5, 0, 0): 12.4 mₑ at 6° from [01−1], 49.5 at 26° from [1−1−1] and 140 at 18° from [110], with a harmonic mean of 27.8. Their density-of-states mass, with all bands and valleys, is 17.6 mₑ. At the edge's own wavevector, the next band lies 0.75 eV higher. Among the states within 0.1 eV of the edge, that vertical distance falls to about 0.26 eV.", "The valence band comes within 0.02 eV of its top at the zone-boundary point k = (0.5, 0, 0) too.", "Holes, whose edge lies at the zone-boundary point k = (0, 0.5, 0.5): 46.0 mₑ at 10° from [101], 64 at 24° from [11−1] and 600 at 23° from [1−10], with a harmonic mean of 77. Their band comes within 0.02 eV of that edge at the zone-boundary point k = (0.5, 0, 0), where the gap counts as direct. Their density-of-states mass, with all bands and valleys, is 22.8 mₑ. At the edge's own wavevector, the next band lies 0.29 eV lower. Among the states within 0.1 eV of the edge, that vertical distance falls to about 0.23 eV."], "on_the_method": {"known_error": "We have no test on crystals of molecules or on bands as narrow as its electrons' and holes', whose masses depend strongly on the functional, and whose real carriers often hop as small polarons."}}, "run_times": {"this_property": ["r²SCAN+rVV10 single point with band energies, 5 runs (31 atoms, 36 k-points): from 7 s (bands at 1 k-point) to 21 s (bands at 320 k-points) on 16 vCPUs (AMD EPYC), summing to 67 s.", "BoltzTraP2, band interpolation and Boltzmann transport (31 atoms, 5 bands, 178 irreducible k-points): 3 s on 4 vCPUs (AMD EPYC).", "Together these used 18 vCPU-minutes."]}}